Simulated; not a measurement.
{"formula": "La2Ni9Zn", "space_group": "Cmmm", "property": "relaxed structure and formation energy", "method": {"name": "r²SCAN", "program": "dft", "known_error": "On magnetic metals in our tests, it missed measured formation enthalpies by 0.08 eV per atom and volumes by 2% on average. Its competing phases and elements may have used any of our builds. Put on one zero, their energies agreed within 0.13 meV per atom in nine of ten, but about one magnetic run in fifty ended in another state."}, "notes": ["A learned potential took the relaxation's first steps, and DFT finished it. No distortion of lower symmetry was looked for, except any that an order of spins or orbitals brings, so the crystal may be unstable against one.", "The hull is built from a list of measured and predicted phases of these elements, in the same method. Most of those were relaxed by a learned potential and then loosely by DFT, which in a few left the potential's cell as it was.", "In our tests the cohesive energies of 22 transition metals missed by 0.4 eV per atom on average, and a compound carries its elements' errors in proportion.", "The states at the Fermi level are averaged over about 0.1 eV.", "A label such as Ni1 counts that element's sites, in the structure's order.", "The formation energy is relative to double hcp La, ferromagnetic fcc Ni and hcp Zn.", "Our list of phases has no other structure of this formula, so none was compared.", "r²SCAN can give a metal moments that are too large, or that the real one lacks, and can choose the wrong order."], "caution": "Some of these results are doubtful; see the notes after them.", "values": {"formation_energy_eV_per_atom": -0.263, "energy_above_hull_meV_per_atom": 6, "cohesive_energy_eV_per_atom": 4.53, "band_gap_eV": 0.0, "states_at_fermi_level_per_eV_per_atom": 0.71, "unenhanced_sommerfeld_coefficient_mJ_per_K2_per_mol_of_atoms": 1.68, "density_g_per_cm3": 8.47, "volume_Å3_per_atom": 14.23, "magnetic_order": "ferromagnetic", "kind_of_order_is_decided_in_this_method": false, "net_moment_μB_per_formula_unit": 2.07, "dimensions_of_bonding": 3, "is_polar": false, "nearest_neighbours_Å": {"Ni–Ni": 2.43, "Ni–Zn": 2.49, "La–Ni": 2.83}, "neighbours": {"La": "16 Ni at 2.83 to 3.24 Å, 2 Zn at 3.24 Å and 1 La at 3.82 Å", "Ni1": "8 Ni (4 at 2.48 and 4 at 2.49 Å) and 4 La at 3.13 Å [icosahedron]", "Ni2": "8 Ni (4 at 2.43 and 4 at 2.49 Å) and 4 La at 3.14 Å [icosahedron]", "Ni3": "6 Ni (4 at 2.45 and 2 at 2.49 Å), 2 Zn at 2.49 Å and 4 La at 3.24 Å [icosahedron]", "Ni4": "8 Ni (5 at 2.43 to 2.48 and 3 at 2.82 to 2.98 Å), 1 Zn at 2.50 Å and 3 La (1 at 2.83 and 2 at 2.90 Å)", "Zn": "8 Ni (4 at 2.49 and 4 at 2.50 Å) and 4 La at 3.24 Å [icosahedron]"}, "lowest_mixture_of_other_formulas": [{"formula": "LaNi5", "space_group": "P6/mmm", "share_of_atoms": 0.5, "formation_energy_eV_per_atom": -0.235, "structure_is_from": "the Materials Project"}, {"formula": "LaNi4Zn", "space_group": "Cmmm", "share_of_atoms": 0.5, "formation_energy_eV_per_atom": -0.304, "structure_is_by_analogy": true}], "energy_above_that_mixture_meV_per_atom": 6}, "structure": {"cell": {"a": 4.972, "b": 8.628, "c": 7.964}, "sites": [["La", "4k", 0, 0, 0.2397], ["Ni", "2b", 0.5, 0, 0], ["Ni", "4e", 0.25, 0.25, 0], ["Ni", "4f", 0.25, 0.25, 0.5], ["Ni", "8n", 0, 0.3276, 0.2484], ["Zn", "2c", 0.5, 0, 0.5]], "relaxed_in": "r²SCAN", "before_relaxation": {"source": "a guess, made by putting other elements into another crystal's structure, and relaxing or resizing it with learned potentials", "space_group": "Cmmm", "cell": {"a": 4.98, "b": 8.588, "c": 7.961}, "sites": [["La", "4k", 0, 0, 0.2401], ["Ni", "2b", 0.5, 0, 0], ["Ni", "4e", 0.25, 0.25, 0], ["Ni", "4f", 0.25, 0.25, 0.5], ["Ni", "8n", 0, 0.328, 0.2483], ["Zn", "2c", 0.5, 0, 0.5]]}}, "notes_on_the_results": {"notes": ["The relaxed crystal is itself among the listed phases, one built by analogy with a form of La₂Ni₉Al.", "The magnetic order is undecided, since the lowest states are too close to rank with confidence."]}, "run_times": {"relaxation_and_ground_state": ["The learned potential PET-OMat, first guess at the structure, which DFT may not use (12 atoms): 9 s on 4 vCPUs (AMD EPYC).", "r²SCAN single point, 11 runs (12 atoms): from 13 s (180 k-points, light settings) to 29 s (180 k-points, spin-polarised, light settings) on 4 vCPUs, summing to 4.2 min.", "r²SCAN single point, 5 runs: from 12 s (12 atoms, 600 k-points) to 65 s (24 atoms, 300 k-points, spin-polarised) on 16 vCPUs (AMD EPYC), summing to 2.4 min.", "r²SCAN relaxation, 2 runs (12 atoms, 256 k-points, 5 steps): 16 s and 26 s (spin-polarised) on 16 vCPUs (AMD EPYC).", "r²SCAN single point with band energies (12 atoms, 600 k-points, bands at 233 k-points, spin-polarised): 47 s on 16 vCPUs (AMD EPYC).", "Together these used 79 vCPU-minutes."]}}